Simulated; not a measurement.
{"fragment": "cyclo[C(CCO)CCHCHCH]", "formula": "C7H3O", "face": "Rh(211)", "about": "Part of a network of reactions for the thermal atomic layer deposition of Rh on itself. The slab was cut from the crystal at rev-vdW-DF2's lattice (a = 3.811 Å), and is 8.4 Å thick, with its lowest 50% of atoms held. It has (111) terraces three atoms wide, between (100) steps. In rev-vdW-DF2's tests of this slab with Cl, CO and an adatom, a finer k-mesh than the energies' moved an energy of adsorption by up to 0.02 eV (1.3%), a wider cell (where the site was the same) by 0.006 eV (0.4%), and more held layers by 0.03 eV (1.7%), where the percentages are of those energies' mean size. The clean slab has no moment in rev-vdW-DF2, but r²SCAN+rVV10 has a magnetic state that is 2 meV an atom lower, which isn't used.", "method": "Plane-wave PAW DFT. rev-vdW-DF2 made the structures and vibrations, from starts that learned potentials proposed, and r²SCAN+rVV10, optB88-vdW and RPBE are single points on those structures. optB88-vdW is close kin to rev-vdW-DF2, so their agreement shows little, and RPBE has no dispersion, so it binds large fragments too weakly. A star marks what is adsorbed. Each fragment is alone in its cell on a clean face, where a film that grows is crowded and rough. Energies are electronic, with no zero-point energy unless they say so. The slab is Rh72, with its lowest 36 atoms held, in a cell of 1.07 nm² by 25 Å, with a dipole correction. Its k-mesh is 2×2 shifted for structures and 3×3 for energies, which are extrapolated from a Gaussian smearing of 0.2 eV. Each energy had a search for lower electronic states. rev-vdW-DF2's also tested for a magnet, and the other methods have spin only where it found one. Free molecules and solids were relaxed in rev-vdW-DF2 too, in cells and meshes of their own, and each method has one cutoff for them and the slab. Atoms count as bonded within 1.22 times the sum of their covalent radii plus 0.1 Å, and hollows of different stacking aren't told apart. Wavenumbers are with the slab held still, so by the reduced mass the stretch of a bond to one of its atoms is too low, by up to about half where that atom is much the lighter.", "search": "The learned potential PET-MAD relaxed 112 starts, which were made by docking it at random sites. It then tried 96 changes to the lowest. Another learned potential relaxed 144 more starts. DFT relaxed 4 of the proposed structures.", "known_errors": ["Against 9 binding energies of H, O and small molecules on Ru, Rh and Ir, derived from measurements, the mean absolute error was 0.33 eV (29% of the mean size) in rev-vdW-DF2, 0.49 (43%) in r²SCAN+rVV10, 0.33 (29%) in optB88-vdW and 0.29 (25%) in RPBE. In rev-vdW-DF2, all of them were too strong. RPBE's error is mostly that of NH₃ and two alkanes, which it binds too weakly or not at all. In rev-vdW-DF2, 7 differences between them of over 0.2 eV (0.61 on average) were 25% off, and 100% had the right sign. So rev-vdW-DF2 missed our pass mark (0.2 eV and 25%, with differences under 50% off and 85% right in sign). Trends between faces are barely tested. No measured case had a halogen, a precursor or a large ligand, or was on Mo or a compound.", "A random 75 early fragments were searched again, about three times as hard and from another seed. In rev-vdW-DF2 that found a state over 0.1 eV lower (3% of a mean formation energy) in 6 of them, by at most 0.8 eV. The larger ones among them had had about 50 to 65 starts on PET-MAD, where later ones have 112."], "first_starts_that_became_something_else_on_PET-MAD": {"cyclo[C(CCO)CCHCCH]* + H*": 3, "CCHCHCHCCCO*": 2, "[O][C]1[C][C]2[CH][CH][CH][C]12*": 1, "cyclo[CCCH(CCO)CHCH]*": 1, "others": 3}, "formation_energy_eV": {"reaction": "H2O(g) + 7 CH4(g) → cyclo[C(CCO)CCHCHCH]* + 13.5 H2(g)", "rev-vdW-DF2": 7.25, "r²SCAN+rVV10": 7.99, "optB88-vdW": 7.44, "RPBE": 10.2, "range": "2.95 eV, 36% of their mean size (0.74 eV without RPBE)", "signs": "agree"}, "in_rev-vdW-DF2": {"bonded": "C to 2 Rh (×3); C to 1 Rh (×3); C to 3 Rh", "bonds_to_the_slab_Å": {"C2–Rh(s)": [2.06, 2.37], "C3–Rh(s)": [2.03, 2.21], "C4–Rh(s)": [2.27], "C5–Rh(s)": [1.98, 2.35, 2.5], "C6–Rh(s)": [2.46, 2.47], "C8–Rh(s)": [2.17], "C10–Rh(s)": [2.11]}, "own_bonds_Å": {"O1–C2": 1.22, "C2–C3": 1.49, "C3–C4": 1.44, "C4–C5": 1.47, "C5–C6": 1.45, "C6–C8": 1.45, "C4–C10": 1.47, "C8–C10": 1.47}, "bader_charge_e": -0.8, "bader_charges_e": {"O1": -1.05, "C2": 0.77, "C3": -0.18, "C4": -0.07, "C5": -0.19, "C6": -0.1, "C8": -0.1, "C10": -0.1}, "work_function_eV": {"clean": 5.15, "with_it": 4.93}, "d_band_centre_of_the_bonded_atoms_when_clean_eV": -1.77, "largest_move_of_a_slab_atom_Å": 0.17, "wavenumbers_cm-1": "79 130 171 177 244 273 307 348 358 379 459 560 592 635 705 742 771 779 842 866 929 962 1012 1075 1169 1190 1282 1292 1317 1576 3039 3062 3090", "poses_and_their_eV_above_it_on_the_structures_mesh": [["C to 2 Rh (×3); C to 1 Rh (×3); C to 3 Rh", 0.0], ["O to 1 Rh; C to 2 Rh (×4); C to 1 Rh (×3)", 0.03], ["C to 1 Rh (×5); C to 2 Rh (×2)", 0.12], ["O to 2 Rh; C to 2 Rh (×3); C to 1 Rh (×4)", 0.22]], "structure_Å": "O1 0.00 0.00 1.85; C2 0.47 -0.59 0.88; C3 1.90 -0.72 0.48; C4 2.60 -1.91 0.90; C5 3.99 -2.19 0.55; C6 4.33 -3.47 1.14; H7 5.35 -3.80 1.36; C8 3.16 -4.00 1.82; H9 3.23 -4.70 2.65; C10 2.07 -3.04 1.69; H11 1.33 -2.89 2.48; Rh(s) 0.32 -0.07 -1.42; Rh(s) -0.96 -1.80 0.03; Rh(s) 2.42 -1.83 -1.36; Rh(s) 2.77 0.75 -0.61; Rh(s) 4.54 -3.54 -1.31; Rh(s) 4.96 -0.95 -0.65; Rh(s) 3.07 -5.32 0.09; Rh(s) 0.95 -3.71 0.03"}, "run_times": ["a search for a fragment's poses with the learned potential PET-MAD (83 atoms): 923 s on 16 vCPUs (AMD EPYC).", "relaxations with a learned potential, and not DFT (83 atoms): 28 s on one shared H100.", "rev-vdW-DF2 relaxation of a slab, 5 runs (72 to 83 atoms): 34 to 280 s each on 16 vCPUs (AMD EPYC, Intel Xeon).", "rev-vdW-DF2 single point on a slab, with a search for lower electronic states, 4 runs (72 to 83 atoms): 25 to 498 s each on 16 vCPUs (AMD EPYC).", "r²SCAN+rVV10 single point on a slab, with a search for lower electronic states, 2 runs (72 to 83 atoms): 122 to 379 s each on 16 vCPUs (AMD EPYC, Intel Xeon).", "optB88-vdW single point on a slab, with a search for lower electronic states, 2 runs (72 to 83 atoms): 38 to 51 s each on 16 vCPUs (AMD EPYC).", "RPBE single point on a slab, with a search for lower electronic states, 2 runs (72 to 83 atoms): 29 to 54 s each on 16 vCPUs (AMD EPYC).", "rev-vdW-DF2 force constants of an adsorbate by finite differences in the DFT code, 2 runs (83 atoms): 714 to 726 s each on 16 vCPUs (AMD EPYC)."]}